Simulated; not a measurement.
{"fragment": "CH2CHCC", "formula": "C4H3", "face": "Mo(110)", "about": "Part of a network of reactions for the thermal atomic layer deposition of Mo on itself. The slab was cut from the crystal at rev-vdW-DF2's lattice (a = 3.149 Å), and is 6.7 Å thick, with its lowest 50% of atoms held. In rev-vdW-DF2's tests of this slab with Cl, CO and an adatom, a finer k-mesh than the energies' moved an energy of adsorption by up to 0.03 eV (1.5%), a wider cell (where the site was the same) by 0.02 eV (0.8%), and more held layers by 0.02 eV (0.9%), where the percentages are of those energies' mean size. ", "method": "Plane-wave PAW DFT. rev-vdW-DF2 made the structures and vibrations, from starts that learned potentials proposed, and r²SCAN+rVV10, optB88-vdW and RPBE are single points on those structures. optB88-vdW is close kin to rev-vdW-DF2, so their agreement shows little, and RPBE has no dispersion, so it binds large fragments too weakly. A star marks what is adsorbed. Each fragment is alone in its cell on a clean face, where a film that grows is crowded and rough. Energies are electronic, with no zero-point energy unless they say so. The slab is Mo64, with its lowest 32 atoms held, in a cell of 1.12 nm² by 22.5 Å, with a dipole correction. Its k-mesh is 2×2 shifted for structures and 3×3 for energies, which are extrapolated from a Gaussian smearing of 0.2 eV. Each energy had a search for lower electronic states. rev-vdW-DF2's also tested for a magnet, and the other methods have spin only where it found one. Free molecules and solids were relaxed in rev-vdW-DF2 too, in cells and meshes of their own, and each method has one cutoff for them and the slab. Atoms count as bonded within 1.22 times the sum of their covalent radii plus 0.1 Å, and hollows of different stacking aren't told apart. Wavenumbers are with the slab held still, so by the reduced mass the stretch of a bond to one of its atoms is too low, by up to about half where that atom is much the lighter.", "search": "The learned potential PET-MAD relaxed 56 starts, which were made by docking it at random sites. It then tried 32 changes to the lowest. Another learned potential relaxed 96 more starts. DFT relaxed 4 of the proposed structures.", "known_errors": ["Against 9 binding energies of H, O and small molecules on Ru, Rh and Ir, derived from measurements, the mean absolute error was 0.33 eV (29% of the mean size) in rev-vdW-DF2, 0.49 (43%) in r²SCAN+rVV10, 0.33 (29%) in optB88-vdW and 0.29 (25%) in RPBE. In rev-vdW-DF2, all of them were too strong. RPBE's error is mostly that of NH₃ and two alkanes, which it binds too weakly or not at all. In rev-vdW-DF2, 7 differences between them of over 0.2 eV (0.61 on average) were 25% off, and 100% had the right sign. So rev-vdW-DF2 missed our pass mark (0.2 eV and 25%, with differences under 50% off and 85% right in sign). Trends between faces are barely tested. No measured case had a halogen, a precursor or a large ligand, or was on Mo or a compound.", "A random 75 early fragments were searched again, about three times as hard and from another seed. In rev-vdW-DF2 that found a state over 0.1 eV lower (3% of a mean formation energy) in 6 of them, by at most 0.8 eV. The larger ones among them had had about 50 to 65 starts on PET-MAD, where later ones have 112."], "first_starts_that_became_something_else_on_PET-MAD": {"CHCH2CC*": 1, "cyclo[CCCH2CH]*": 1}, "formation_energy_eV": {"reaction": "4 CH4(g) → CH2CHCC* + 6.5 H2(g)", "rev-vdW-DF2": 2.7, "r²SCAN+rVV10": 3.04, "optB88-vdW": 2.84, "RPBE": 4.13, "range": "1.43 eV, 45% of their mean size (0.34 eV without RPBE)", "signs": "agree"}, "in_rev-vdW-DF2": {"bonded": "C to 3 Mo (×3); C to 1 Mo; H to 1 Mo", "bonds_to_the_slab_Å": {"C1–Mo(s)": [2.05, 2.2, 2.21], "C2–Mo(s)": [2.2, 2.25, 2.56], "C3–Mo(s)": [2.23], "C5–Mo(s)": [2.37, 2.48, 2.48], "H6–Mo(s)": [2.07]}, "own_bonds_Å": {"C1–C2": 1.38, "C2–C3": 1.42, "C3–H4": 1.09, "C3–C5": 1.48, "C5–H6": 1.15, "C5–H7": 1.11}, "bader_charge_e": -1.65, "bader_charges_e": {"C1": -0.71, "C2": -0.51, "C3": -0.1, "H4": 0.07, "C5": -0.4, "H6": -0.03, "H7": 0.04}, "work_function_eV": {"clean": 4.84, "with_it": 4.55}, "d_band_centre_of_the_bonded_atoms_when_clean_eV": -0.21, "largest_move_of_a_slab_atom_Å": 0.17, "wavenumbers_cm-1": "185 240 267 340 390 398 439 492 583 668 736 860 1010 1031 1121 1236 1321 1483 2409 2876 3049", "poses_and_their_eV_above_it_on_the_structures_mesh": [["C to 3 Mo (×3); C to 1 Mo; H to 1 Mo", 0.0], ["C to 3 Mo (×2); C to 1 Mo; C to 2 Mo; H to 1 Mo", 0.23], ["C to 3 Mo (×2); C to 2 Mo (×2)", 0.31]], "structure_Å": "C1 0.00 0.00 1.39; C2 0.91 -1.02 1.59; C3 1.89 -1.81 2.25; H4 2.54 -1.43 3.04; C5 1.95 -3.23 1.84; H6 0.94 -3.75 2.02; H7 2.72 -3.80 2.39; Mo(s) -0.46 -1.66 -0.01; Mo(s) -1.32 0.97 0.15; Mo(s) 1.47 0.92 0.03; Mo(s) 2.42 -1.71 0.09; Mo(s) 0.56 -4.22 0.04; Mo(s) 3.32 -4.26 0.05"}, "run_times": ["a search for a fragment's poses with the learned potential PET-MAD (71 atoms): 126 s on 16 vCPUs (AMD EPYC).", "relaxations with a learned potential, and not DFT (71 atoms): 17 s on one shared H100.", "rev-vdW-DF2 relaxation of a slab, 5 runs (64 to 71 atoms): 29 to 88 s each on 16 vCPUs (AMD EPYC).", "rev-vdW-DF2 single point on a slab, with a search for lower electronic states, 3 runs (64 to 71 atoms): 19 to 242 s each on 16 vCPUs (AMD EPYC).", "r²SCAN+rVV10 single point on a slab, with a search for lower electronic states, 2 runs (64 to 71 atoms): 123 to 124 s each on 16 vCPUs (AMD EPYC).", "optB88-vdW single point on a slab, with a search for lower electronic states, 2 runs (64 to 71 atoms): 37 to 47 s each on 16 vCPUs (AMD EPYC).", "RPBE single point on a slab, with a search for lower electronic states, 2 runs (64 to 71 atoms): 32 to 43 s each on 16 vCPUs (AMD EPYC).", "rev-vdW-DF2 force constants of an adsorbate by finite differences in the DFT code, 2 runs (71 atoms): 204 to 327 s each on 16 vCPUs (AMD EPYC)."]}